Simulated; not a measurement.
{"formula": "MnGa", "space_group": "I4_1/amd", "property": "relaxed structure and formation energy", "method": {"name": "r²SCAN", "program": "dft", "known_error": "On magnetic metals in our tests, it missed measured formation enthalpies by 0.08 eV per atom and volumes by 2% on average. Its competing phases and elements may have used any of our builds. Put on one zero, their energies agreed within 0.13 meV per atom in nine of ten, but about one magnetic run in fifty ended in another state."}, "notes": ["A learned potential took the relaxation's first steps, and DFT finished it. No distortion of lower symmetry was looked for, except any that an order of spins or orbitals brings, so the crystal may be unstable against one.", "The hull is built from a list of measured and predicted phases of these elements, in the same method. Most of those were relaxed by a learned potential and then loosely by DFT, which in a few left the potential's cell as it was.", "In our tests the cohesive energies of 22 transition metals missed by 0.4 eV per atom on average, and a compound carries its elements' errors in proportion.", "The states at the Fermi level are averaged over about 0.1 eV.", "The formation energy is relative to antiferromagnetic δ-Mn (lower in r²SCAN than its usual form) and α-Ga.", "r²SCAN can give a metal moments that are too large, or that the real one lacks, and can choose the wrong order.", "r²SCAN's large moments on Mn made several metals' volumes over 5% too large in our tests."], "structure": {"origin_choice": 2, "cell": {"a": 3.65, "c": 8.458}, "sites": [["Mn", "4a", 0, 0.75, 0.125], ["Ga", "4b", 0, 0.25, 0.375]], "relaxed_in": "r²SCAN", "before_relaxation": {"source": "a calculated one from the Alexandria database", "space_group": "I4_1/amd", "origin_choice": 2, "cell": {"a": 3.641, "c": 8.44}, "sites": [["Mn", "4a", 0, 0.75, 0.125], ["Ga", "4b", 0, 0.25, 0.375]]}}, "values": {"formation_energy_eV_per_atom": -0.208, "energy_above_hull_meV_per_atom": 27, "cohesive_energy_eV_per_atom": 3.24, "band_gap_eV": 0.0, "states_at_fermi_level_per_eV_per_atom": 0.3, "unenhanced_sommerfeld_coefficient_mJ_per_K2_per_mol_of_atoms": 0.7, "density_g_per_cm3": 7.35, "volume_Å3_per_atom": 14.09, "magnetic_order": "ferromagnetic", "kind_of_order_is_decided_in_this_method": true, "net_moment_μB_per_formula_unit": 3.11, "dimensions_of_bonding": 3, "is_polar": false, "nearest_neighbours_Å": {"Mn–Ga": 2.58}, "neighbours": {"Mn": "8 Ga (4 at 2.58 and 4 at 2.79 Å) and 4 Mn at 2.79 Å [cuboctahedron]", "Ga": "8 Mn (4 at 2.58 and 4 at 2.79 Å) and 4 Ga at 2.79 Å [cuboctahedron]"}, "lowest_mixture_of_other_formulas": [{"formula": "Mn6Ga5", "space_group": "P6_3/mmc", "share_of_atoms": 0.786, "formation_energy_eV_per_atom": -0.187, "structure_is_by_analogy": true}, {"formula": "MnGa2", "space_group": "P4/mmm", "share_of_atoms": 0.214, "formation_energy_eV_per_atom": -0.163, "structure_is_from": "Alexandria"}], "energy_above_that_mixture_meV_per_atom": -26}, "notes_on_the_results": {"notes": ["The crystal lies 27 meV per atom above another structure of this formula, one from the Materials Project in space group P4/mmm. That structure has a formation energy of −0.236 eV per atom and 14.1 Å³ per atom, and is listed with 2 atoms in its primitive cell. On its own mesh of k-points, that structure's gap is zero in r²SCAN. The Materials Project or the COD lists a sample in that space group."]}, "run_times": {"relaxation_and_ground_state": ["The learned potential PET-OMat, first guess at the structure, which DFT may not use (4 atoms): 7 s on 4 vCPUs (Intel Xeon).", "r²SCAN single point, 5 runs (spin-polarised): from 8 s (4 atoms, 200 k-points) to 16 s (8 atoms, 432 k-points, light settings) on 4 vCPUs (AMD EPYC), summing to 54 s.", "r²SCAN single point, 6 runs (spin-polarised): from 7 s (8 atoms, 512 k-points, light settings) to 15 s (16 atoms, 396 k-points) on 16 vCPUs (AMD EPYC), summing to 63 s.", "r²SCAN relaxation (4 atoms, 800 k-points, spin-polarised, 6 steps): 16 s on 4 vCPUs (AMD EPYC).", "r²SCAN relaxation, 4 runs (spin-polarised): from 12 s (4 atoms, 3,888 k-points, 5 steps) to 17 s (16 atoms, 168 k-points, 6 steps) on 16 vCPUs (AMD EPYC), summing to 55 s.", "r²SCAN single point with band energies (4 atoms, 3,888 k-points, bands at 336 k-points, spin-polarised): 13 s on 16 vCPUs (AMD EPYC).", "Together these used 40 vCPU-minutes."]}}